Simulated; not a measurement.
{"material": "amorphous Ta₂Ti₂O₉ on 4H-SiC", "family": "amorphous insulators on GaN and silicon carbide", "design": {"channel": "4H-SiC", "host": "Ti", "guest": "Ta", "share": 0.5, "nitrogen": 0}, "what": "one periodic stack of amorphous Ta₂Ti₂O₉ and 4H-SiC(0001), with two interfaces", "formula": "Ta14Ti14C120H24O75Si120", "method": "Quenched from the melt with the learned potential PET-MAD, and partly relaxed in r²SCAN with the channel's inner planes held. The barriers use this stack's line-up, HSE06 edges for the channel, and dielectric-dependent PBE0 edges for the vibrating glass. The channel is two mirrored halves, whose backs are capped with hydrogen and face each other across a gap.", "check_against_measurements": {"summary": "Barriers for holes were compared with 18 photoemission values from three groups, mostly of simple oxides on GaN. A change of insulator within one group's values was 0.63 eV off, against 1.03 eV for predicting no change, but among the metal oxides alone it was hardly better than predicting no change. Barriers for electrons failed the same check (1.6 eV off, no better than no change), and oxynitrides, the interface's own dipole and the other properties are unchecked.", "properties": {"barrier for holes": {"bar": "missed, with an error in a change of 0.63 eV, where 0.5 was allowed and predicting no change gives 1.03", "least_change_taken_as_resolved": "0.65 eV"}}, "failed": {"barrier for electrons": "an error in a change of 1.63 eV, against a bar of 0.50 and 1.60 for predicting no change"}}, "known_limit": "Against 12 measured cases on GaN and SiC, ten of this method's conduction edges were within about 0.8 eV, as often high as low. MgO's was about 3 eV too low, and that of an oxide of Al and Ti 1.5 eV too high. So a change in the barrier for electrons between insulators was no better than predicting none.", "caveats": ["By our own rule, a cell is partly crystallised if its cations' strongest Bragg peak is over half a perfect crystal's. Glassy ones have 0.15 to 0.4 of it, and some lie between.", "The hybrid's gaps of these glasses can miss those of real films by about 2 eV either way. Silica's is 9.9 eV against a measured 8.9 (Afanas'ev and Stesmans, 2000), and MgO's barriers on GaN are 2.3 eV for holes and 0.1 for electrons, against a measured 1.2 and 2.8 (Supardan and colleagues, 2019)."], "quench_ps": 13.8, "partly_crystallised": false, "strongest_bragg_peak_of_the_cations": 0.28, "barriers_ev": {"electrons": -0.421, "holes": 2.438}, "r2scan_gap_at_one_k_point_ev": 1.644, "largest_force_left_ev_angstrom": 0.094, "structure_from_learned_potential": {"lattice_angstrom": [[9.228, 5.328, 0.0], [-9.228, 5.328, 0.0], [0.0, 0.0, 43.276]], "sites_fractional": [["Si", 0.0009, 0.5044, 0.6328], ["Si", 0.1648, 0.835, 0.6322], ["Si", 0.9948, 0.0023, 0.6348], ["Si", 0.1619, 0.3363, 0.6353], ["Si", 0.3306, 0.6698, 0.6336], ["Si", 0.3361, 0.1735, 0.6344], ["Si", 0.501, 0.502, 0.6343], ["Si", 0.6658, 0.8343, 0.6328], ["Si", 0.498, 0.0022, 0.6332], ["Si", 0.6672, 0.3388, 0.6343], ["Si", 0.8319, 0.6681, 0.6343], ["Si", 0.8327, 0.1689, 0.6335], ["C", 0.1658, 0.6688, 0.6176], ["C", 0.3322, 0.0041, 0.6191], ["C", 0.1655, 0.1693, 0.6208], ["C", 0.3324, 0.5016, 0.6204], ["C", 0.4988, 0.8352, 0.619], ["C", 0.501, 0.3368, 0.6186], ["C", 0.6658, 0.6678, 0.6187], ["C", 0.8308, 0.0022, 0.6183], ["C", 0.6658, 0.1701, 0.6197], ["C", 0.8336, 0.5028, 0.6189], ["C", 0.9975, 0.8363, 0.6195], ["C", 0.998, 0.336, 0.6187], ["Si", 0.1664, 0.6666, 0.5748], ["Si", 0.3332, 0.001, 0.5753], ["Si", 0.1664, 0.1672, 0.5762], ["Si", 0.3331, 0.5, 0.576], ["Si", 0.4997, 0.8335, 0.5753], ["Si", 0.5003, 0.334, 0.5754], ["Si", 0.6665, 0.6666, 0.5753], ["Si", 0.833, 0.0003, 0.5752], ["Si", 0.6666, 0.1675, 0.5756], ["Si", 0.8332, 0.5004, 0.5754], ["Si", 0.9991, 0.8338, 0.5756], ["Si", 0.9997, 0.3337, 0.5753], ["C", 0.1667, 0.5, 0.5606], ["C", 0.3333, 0.8333, 0.5606], ["C", 0.1667, 1.0, 0.5606], ["C", 0.3333, 0.3333, 0.5606], ["C", 0.5, 0.6667, 0.5606], ["C", 0.5, 0.1667, 0.5606], ["C", 0.6667, 0.5, 0.5606], ["C", 0.8333, 0.8333, 0.5606], ["C", 0.6667, 1.0, 0.5606], ["C", 0.8333, 0.3333, 0.5606], ["C", 0.0, 0.6667, 0.5606], ["C", 0.0, 0.1667, 0.5606], ["Si", 0.1667, 0.5, 0.5169], ["Si", 0.3333, 0.8333, 0.5169], ["Si", 0.1667, 1.0, 0.5169], ["Si", 0.3333, 0.3333, 0.5169], ["Si", 0.5, 0.6667, 0.5169], ["Si", 0.5, 0.1667, 0.5169], ["Si", 0.6667, 0.5, 0.5169], ["Si", 0.8333, 0.8333, 0.5169], ["Si", 0.6667, 1.0, 0.5169], ["Si", 0.8333, 0.3333, 0.5169], ["Si", 0.0, 0.6667, 0.5169], ["Si", 0.0, 0.1667, 0.5169], ["C", 0.1667, 0.6667, 0.5023], ["C", 0.3333, 0.0, 0.5023], ["C", 0.1667, 0.1667, 0.5023], ["C", 0.3333, 0.5, 0.5023], ["C", 0.5, 0.8333, 0.5023], ["C", 0.5, 0.3333, 0.5023], ["C", 0.6667, 0.6667, 0.5023], ["C", 0.8333, 0.0, 0.5023], ["C", 0.6667, 0.1667, 0.5023], ["C", 0.8333, 0.5, 0.5023], ["C", 0.0, 0.8333, 0.5023], ["C", 0.0, 0.3333, 0.5023], ["Si", 0.1667, 0.6667, 0.4587], ["Si", 0.3333, 0.0, 0.4587], ["Si", 0.1667, 0.1667, 0.4587], ["Si", 0.3333, 0.5, 0.4587], ["Si", 0.5, 0.8333, 0.4587], ["Si", 0.5, 0.3333, 0.4587], ["Si", 0.6667, 0.6667, 0.4587], ["Si", 0.8333, 0.0, 0.4587], ["Si", 0.6667, 0.1667, 0.4587], ["Si", 0.8333, 0.5, 0.4587], ["Si", 0.0, 0.8333, 0.4587], ["Si", 0.0, 0.3333, 0.4587], ["C", 1.0, 0.5, 0.4443], ["C", 0.1667, 0.8333, 0.4443], ["C", 0.0, 0.0, 0.4443], ["C", 0.1667, 0.3333, 0.4443], ["C", 0.3333, 0.6667, 0.4443], ["C", 0.3333, 0.1667, 0.4443], ["C", 0.5, 0.5, 0.4443], ["C", 0.6667, 0.8333, 0.4443], ["C", 0.5, 1.0, 0.4443], ["C", 0.6667, 0.3333, 0.4443], ["C", 0.8333, 0.6667, 0.4443], ["C", 0.8333, 0.1667, 0.4443], ["Si", 1.0, 0.5, 0.4005], ["Si", 0.1667, 0.8333, 0.4005], ["Si", 0.0, 0.0, 0.4005], ["Si", 0.1667, 0.3333, 0.4005], ["Si", 0.3333, 0.6667, 0.4005], ["Si", 0.3333, 0.1667, 0.4005], ["Si", 0.5, 0.5, 0.4005], ["Si", 0.6667, 0.8333, 0.4005], ["Si", 0.5, 1.0, 0.4005], ["Si", 0.6667, 0.3333, 0.4005], ["Si", 0.8333, 0.6667, 0.4005], ["Si", 0.8333, 0.1667, 0.4005], ["C", 0.1667, 0.6667, 0.3859], ["C", 0.3333, 0.0, 0.3859], ["C", 0.1667, 0.1667, 0.3859], ["C", 0.3333, 0.5, 0.3859], ["C", 0.5, 0.8333, 0.3859], ["C", 0.5, 0.3333, 0.3859], ["C", 0.6667, 0.6667, 0.3859], ["C", 0.8333, 0.0, 0.3859], ["C", 0.6667, 0.1667, 0.3859], ["C", 0.8333, 0.5, 0.3859], ["C", 0.0, 0.8333, 0.3859], ["C", 0.0, 0.3333, 0.3859], ["H", 0.1667, 0.6667, 0.3612], ["H", 0.3333, 0.0, 0.3612], ["H", 0.1667, 0.1667, 0.3612], ["H", 0.3333, 0.5, 0.3612], ["H", 0.5, 0.8333, 0.3612], ["H", 0.5, 0.3333, 0.3612], ["H", 0.6667, 0.6667, 0.3612], ["H", 0.8333, 0.0, 0.3612], ["H", 0.6667, 0.1667, 0.3612], ["H", 0.8333, 0.5, 0.3612], ["H", 0.0, 0.8333, 0.3612], ["H", 0.0, 0.3333, 0.3612], ["Si", 0.0045, 0.5007, 0.0007], ["Si", 0.1653, 0.8288, 0.0005], ["Si", 0.003, 0.997, 0.9993], ["Si", 0.1678, 0.333, 0.0001], ["Si", 0.3365, 0.6708, 0.9997], ["Si", 0.3365, 0.1691, 0.0006], ["Si", 0.5029, 0.4987, 0.9999], ["Si", 0.6641, 0.8322, 0.9985], ["Si", 0.5033, 0.0009, 0.9999], ["Si", 0.6668, 0.3329, 0.0015], ["Si", 0.8372, 0.669, 0.9995], ["Si", 0.8326, 0.1695, 0.0005], ["C", 0.1701, 0.6667, 0.0154], ["C", 0.3342, 0.999, 0.0133], ["C", 0.1674, 0.166, 0.0142], ["C", 0.3358, 0.5022, 0.0134], ["C", 0.5016, 0.8347, 0.0147], ["C", 0.5018, 0.3342, 0.0158], ["C", 0.6684, 0.668, 0.0135], ["C", 0.8341, 0.9997, 0.0124], ["C", 0.6659, 0.1664, 0.0156], ["C", 0.8353, 0.5004, 0.014], ["C", 0.002, 0.8329, 0.0155], ["C", 0.0012, 0.3326, 0.0148], ["Si", 0.1674, 0.6668, 0.0585], ["Si", 0.3335, 0.9998, 0.0577], ["Si", 0.1665, 0.1663, 0.058], ["Si", 0.3338, 0.5007, 0.0577], ["Si", 0.5002, 0.8336, 0.0581], ["Si", 0.5003, 0.3336, 0.0587], ["Si", 0.667, 0.6672, 0.0576], ["Si", 0.8333, 0.9996, 0.0573], ["Si", 0.6662, 0.1664, 0.0586], ["Si", 0.8337, 0.5003, 0.058], ["Si", 0.0004, 0.8333, 0.0584], ["Si", 0.0002, 0.3331, 0.0582], ["C", 0.1667, 0.5, 0.0726], ["C", 0.3333, 0.8333, 0.0726], ["C", 0.1667, 1.0, 0.0726], ["C", 0.3333, 0.3333, 0.0726], ["C", 0.5, 0.6667, 0.0726], ["C", 0.5, 0.1667, 0.0726], ["C", 0.6667, 0.5, 0.0726], ["C", 0.8333, 0.8333, 0.0726], ["C", 0.6667, 1.0, 0.0726], ["C", 0.8333, 0.3333, 0.0726], ["C", 0.0, 0.6667, 0.0726], ["C", 0.0, 0.1667, 0.0726], ["Si", 0.1667, 0.5, 0.1164], ["Si", 0.3333, 0.8333, 0.1164], ["Si", 0.1667, 1.0, 0.1164], ["Si", 0.3333, 0.3333, 0.1164], ["Si", 0.5, 0.6667, 0.1164], ["Si", 0.5, 0.1667, 0.1164], ["Si", 0.6667, 0.5, 0.1164], ["Si", 0.8333, 0.8333, 0.1164], ["Si", 0.6667, 1.0, 0.1164], ["Si", 0.8333, 0.3333, 0.1164], ["Si", 0.0, 0.6667, 0.1164], ["Si", 0.0, 0.1667, 0.1164], ["C", 0.1667, 0.6667, 0.1309], ["C", 0.3333, 0.0, 0.1309], ["C", 0.1667, 0.1667, 0.1309], ["C", 0.3333, 0.5, 0.1309], ["C", 0.5, 0.8333, 0.1309], ["C", 0.5, 0.3333, 0.1309], ["C", 0.6667, 0.6667, 0.1309], ["C", 0.8333, 0.0, 0.1309], ["C", 0.6667, 0.1667, 0.1309], ["C", 0.8333, 0.5, 0.1309], ["C", 0.0, 0.8333, 0.1309], ["C", 0.0, 0.3333, 0.1309], ["Si", 0.1667, 0.6667, 0.1746], ["Si", 0.3333, 0.0, 0.1746], ["Si", 0.1667, 0.1667, 0.1746], ["Si", 0.3333, 0.5, 0.1746], ["Si", 0.5, 0.8333, 0.1746], ["Si", 0.5, 0.3333, 0.1746], ["Si", 0.6667, 0.6667, 0.1746], ["Si", 0.8333, 0.0, 0.1746], ["Si", 0.6667, 0.1667, 0.1746], ["Si", 0.8333, 0.5, 0.1746], ["Si", 0.0, 0.8333, 0.1746], ["Si", 0.0, 0.3333, 0.1746], ["C", 1.0, 0.5, 0.189], ["C", 0.1667, 0.8333, 0.189], ["C", 0.0, 0.0, 0.189], ["C", 0.1667, 0.3333, 0.189], ["C", 0.3333, 0.6667, 0.189], ["C", 0.3333, 0.1667, 0.189], ["C", 0.5, 0.5, 0.189], ["C", 0.6667, 0.8333, 0.189], ["C", 0.5, 1.0, 0.189], ["C", 0.6667, 0.3333, 0.189], ["C", 0.8333, 0.6667, 0.189], ["C", 0.8333, 0.1667, 0.189], ["Si", 1.0, 0.5, 0.2327], ["Si", 0.1667, 0.8333, 0.2327], ["Si", 0.0, 0.0, 0.2327], ["Si", 0.1667, 0.3333, 0.2327], ["Si", 0.3333, 0.6667, 0.2327], ["Si", 0.3333, 0.1667, 0.2327], ["Si", 0.5, 0.5, 0.2327], ["Si", 0.6667, 0.8333, 0.2327], ["Si", 0.5, 1.0, 0.2327], ["Si", 0.6667, 0.3333, 0.2327], ["Si", 0.8333, 0.6667, 0.2327], ["Si", 0.8333, 0.1667, 0.2327], ["C", 0.1667, 0.6667, 0.2473], ["C", 0.3333, 0.0, 0.2473], ["C", 0.1667, 0.1667, 0.2473], ["C", 0.3333, 0.5, 0.2473], ["C", 0.5, 0.8333, 0.2473], ["C", 0.5, 0.3333, 0.2473], ["C", 0.6667, 0.6667, 0.2473], ["C", 0.8333, 0.0, 0.2473], ["C", 0.6667, 0.1667, 0.2473], ["C", 0.8333, 0.5, 0.2473], ["C", 0.0, 0.8333, 0.2473], ["C", 0.0, 0.3333, 0.2473], ["H", 0.1667, 0.6667, 0.272], ["H", 0.3333, 0.0, 0.272], ["H", 0.1667, 0.1667, 0.272], ["H", 0.3333, 0.5, 0.272], ["H", 0.5, 0.8333, 0.272], ["H", 0.5, 0.3333, 0.272], ["H", 0.6667, 0.6667, 0.272], ["H", 0.8333, 0.0, 0.272], ["H", 0.6667, 0.1667, 0.272], ["H", 0.8333, 0.5, 0.272], ["H", 0.0, 0.8333, 0.272], ["H", 0.0, 0.3333, 0.272], ["O", 0.4799, 0.2893, 0.798], ["O", 0.0089, 0.6522, 0.9136], ["Ta", 0.6574, 0.7049, 0.7965], ["Ti", 0.0199, 0.3473, 0.7035], ["O", 0.045, 0.2658, 0.8608], ["Ta", 0.0066, 0.8295, 0.9345], ["O", 0.7548, 0.1598, 0.8454], ["O", 0.1788, 0.9614, 0.9124], ["O", 0.3568, 0.7213, 0.7729], ["O", 0.101, 0.8451, 0.8583], ["O", 0.6781, 0.5118, 0.719], ["O", 0.4922, 0.0017, 0.6708], ["O", 0.7029, 0.7137, 0.8415], ["O", 0.6706, 0.3543, 0.6724], ["Ti", 0.6515, 0.667, 0.7008], ["O", 0.0256, 0.5085, 0.9636], ["O", 0.6715, 0.8307, 0.6707], ["O", 0.5143, 0.5035, 0.6723], ["O", 0.0334, 0.6465, 0.7832], ["O", 0.7947, 0.8326, 0.72], ["O", 0.8097, 0.3099, 0.9016], ["Ta", 0.6795, 0.1874, 0.9337], ["O", 0.5124, 0.1817, 0.9158], ["Ta", 0.9016, 0.8145, 0.8566], ["Ta", 0.5029, 0.8355, 0.931], ["O", 0.3244, 0.323, 0.9101], ["O", 0.6442, 0.3515, 0.854], ["O", 0.4883, 0.479, 0.8589], ["Ta", 0.4684, 0.6422, 0.8567], ["O", 0.5838, 0.0238, 0.7935], ["Ti", 0.1552, 0.328, 0.9213], ["O", 0.353, 0.1881, 0.9634], ["O", 0.3847, 0.3439, 0.7332], ["O", 0.5198, 0.0029, 0.9613], ["O", 0.8231, 0.6572, 0.6719], ["Ti", 0.8444, 0.5164, 0.7018], ["Ti", 0.3424, 0.5831, 0.7487], ["O", 0.9534, 0.1847, 0.8003], ["O", 0.6345, 0.8251, 0.9607], ["O", 0.9837, 0.934, 0.8201], ["Ti", 0.1843, 0.7006, 0.6952], ["O", 0.2989, 0.8494, 0.7243], ["Ta", 0.475, 0.3305, 0.9333], ["Ta", 0.3392, 0.32, 0.7748], ["O", 0.163, 0.8233, 0.6696], ["O", 0.501, 0.6554, 0.7232], ["Ti", 0.1332, 0.8035, 0.7563], ["O", 0.5093, 0.7209, 0.8975], ["Ta", 0.8846, 0.527, 0.8083], ["O", 0.3308, 0.8249, 0.9107], ["O", 0.6576, 0.0168, 0.9105], ["O", 0.5061, 0.4819, 0.9624], ["Ti", 0.1446, 0.6337, 0.9336], ["Ti", 0.7759, 0.4578, 0.8835], ["Ta", 0.123, 0.365, 0.8217], ["O", 0.8755, 0.604, 0.8511], ["Ti", 0.4991, 0.3213, 0.7001], ["O", 0.1715, 0.1444, 0.7738], ["Ta", 0.2772, 0.9297, 0.8774], ["O", 0.1722, 0.5005, 0.9124], ["O", 0.1507, 0.8058, 0.9627], ["O", 0.8702, 0.3757, 0.7183], ["O", 0.3619, 0.1991, 0.672], ["O", 0.3594, 0.1215, 0.8612], ["O", 0.277, 0.9099, 0.7859], ["O", 0.0218, 0.8823, 0.7592], ["O", 0.14, 0.3405, 0.6724], ["O", 0.9733, 0.1756, 0.9163], ["Ta", 0.4488, 0.2982, 0.8404], ["O", 0.6543, 0.3193, 0.9633], ["O", 0.6587, 0.4704, 0.9099], ["O", 0.3677, 0.869, 0.8463], ["O", 0.7641, 0.6063, 0.7946], ["O", 0.9658, 0.1703, 0.7239], ["O", 0.3445, 0.695, 0.9611], ["O", 0.2767, 0.5374, 0.8464], ["O", 0.1704, 0.3326, 0.9626], ["O", 0.0063, 0.5143, 0.6714], ["O", 0.5127, 0.1805, 0.7219], ["O", 0.2738, 0.2983, 0.8255], ["Ti", 0.9823, 0.0016, 0.7829], ["Ti", 0.4938, 0.0068, 0.7119], ["O", 0.8126, 0.1842, 0.9635], ["O", 0.9706, 0.0022, 0.6719], ["O", 0.853, 0.9697, 0.8667], ["Ti", 0.7637, 0.1663, 0.804], ["Ta", 0.8274, 0.0057, 0.7006], ["Ta", 0.8637, 0.1368, 0.8788], ["O", 0.7703, 0.886, 0.7796], ["O", 0.0188, 0.6672, 0.721], ["O", 0.0132, 0.4571, 0.8251], ["O", 0.5223, 0.758, 0.8203], ["Ti", 0.4071, 0.8698, 0.8032], ["O", 0.22, 0.4174, 0.7796], ["O", 0.8542, 0.6858, 0.9624], ["O", 0.4875, 0.5508, 0.7788], ["O", 0.7745, 0.3376, 0.7928], ["O", 0.3157, 0.6783, 0.671], ["O", 0.1762, 0.5176, 0.723], ["O", 0.655, 0.9993, 0.7199], ["O", 0.8385, 0.1658, 0.6714], ["O", 0.8808, 0.7972, 0.9], ["O", 0.0106, 0.9773, 0.9618]]}, "structure_after_r2scan": {"lattice_angstrom": [[9.228, 5.328, 0.0], [-9.228, 5.328, 0.0], [0.0, 0.0, 43.276]], "sites_fractional": [["Si", 0.0002, 0.5028, 0.6323], ["Si", 0.1647, 0.8337, 0.632], ["Si", 0.9951, 0.001, 0.6342], ["Si", 0.1619, 0.3351, 0.6346], ["Si", 0.3306, 0.6684, 0.633], ["Si", 0.3356, 0.1723, 0.6337], ["Si", 0.5005, 0.5012, 0.6338], ["Si", 0.6655, 0.8329, 0.6324], ["Si", 0.4978, 0.0009, 0.633], ["Si", 0.6663, 0.337, 0.6337], ["Si", 0.8316, 0.6669, 0.6339], ["Si", 0.8323, 0.1674, 0.633], ["C", 0.1655, 0.6677, 0.6175], ["C", 0.332, 0.0028, 0.6191], ["C", 0.1653, 0.1682, 0.6205], ["C", 0.3322, 0.5006, 0.6201], ["C", 0.4988, 0.8343, 0.619], ["C", 0.5007, 0.336, 0.6184], ["C", 0.6658, 0.667, 0.6186], ["C", 0.8306, 0.0008, 0.6181], ["C", 0.6654, 0.1687, 0.6196], ["C", 0.8331, 0.5016, 0.6189], ["C", 0.9978, 0.8351, 0.6195], ["C", 0.9976, 0.3348, 0.6185], ["Si", 0.1663, 0.6664, 0.5746], ["Si", 0.333, 0.0007, 0.5753], ["Si", 0.1664, 0.1669, 0.5759], ["Si", 0.333, 0.4998, 0.5757], ["Si", 0.4998, 0.8334, 0.5752], ["Si", 0.5003, 0.3339, 0.5751], ["Si", 0.6665, 0.6664, 0.5752], ["Si", 0.8328, 0.0, 0.575], ["Si", 0.6665, 0.1671, 0.5755], ["Si", 0.8332, 0.5002, 0.5752], ["Si", 0.9992, 0.8335, 0.5755], ["Si", 0.9995, 0.3335, 0.5751], ["C", 0.1667, 0.5, 0.5606], ["C", 0.3333, 0.8333, 0.5606], ["C", 0.1667, 1.0, 0.5606], ["C", 0.3333, 0.3333, 0.5606], ["C", 0.5, 0.6667, 0.5606], ["C", 0.5, 0.1667, 0.5606], ["C", 0.6667, 0.5, 0.5606], ["C", 0.8333, 0.8333, 0.5606], ["C", 0.6667, 1.0, 0.5606], ["C", 0.8333, 0.3333, 0.5606], ["C", 0.0, 0.6667, 0.5606], ["C", 0.0, 0.1667, 0.5606], ["Si", 0.1667, 0.5, 0.5169], ["Si", 0.3333, 0.8333, 0.5169], ["Si", 0.1667, 1.0, 0.5169], ["Si", 0.3333, 0.3333, 0.5169], ["Si", 0.5, 0.6667, 0.5169], ["Si", 0.5, 0.1667, 0.5169], ["Si", 0.6667, 0.5, 0.5169], ["Si", 0.8333, 0.8333, 0.5169], ["Si", 0.6667, 1.0, 0.5169], ["Si", 0.8333, 0.3333, 0.5169], ["Si", 0.0, 0.6667, 0.5169], ["Si", 0.0, 0.1667, 0.5169], ["C", 0.1667, 0.6667, 0.5023], ["C", 0.3333, 0.0, 0.5023], ["C", 0.1667, 0.1667, 0.5023], ["C", 0.3333, 0.5, 0.5023], ["C", 0.5, 0.8333, 0.5023], ["C", 0.5, 0.3333, 0.5023], ["C", 0.6667, 0.6667, 0.5023], ["C", 0.8333, 0.0, 0.5023], ["C", 0.6667, 0.1667, 0.5023], ["C", 0.8333, 0.5, 0.5023], ["C", 0.0, 0.8333, 0.5023], ["C", 0.0, 0.3333, 0.5023], ["Si", 0.1667, 0.6667, 0.4587], ["Si", 0.3333, 0.0, 0.4587], ["Si", 0.1667, 0.1667, 0.4587], ["Si", 0.3333, 0.5, 0.4587], ["Si", 0.5, 0.8333, 0.4587], ["Si", 0.5, 0.3333, 0.4587], ["Si", 0.6667, 0.6667, 0.4587], ["Si", 0.8333, 0.0, 0.4587], ["Si", 0.6667, 0.1667, 0.4587], ["Si", 0.8333, 0.5, 0.4587], ["Si", 0.0, 0.8333, 0.4587], ["Si", 0.0, 0.3333, 0.4587], ["C", 1.0, 0.5, 0.4443], ["C", 0.1667, 0.8333, 0.4443], ["C", 0.0, 0.0, 0.4443], ["C", 0.1667, 0.3333, 0.4443], ["C", 0.3333, 0.6667, 0.4443], ["C", 0.3333, 0.1667, 0.4443], ["C", 0.5, 0.5, 0.4443], ["C", 0.6667, 0.8333, 0.4443], ["C", 0.5, 1.0, 0.4443], ["C", 0.6667, 0.3333, 0.4443], ["C", 0.8333, 0.6667, 0.4443], ["C", 0.8333, 0.1667, 0.4443], ["Si", 1.0, 0.5, 0.4005], ["Si", 0.1667, 0.8333, 0.4005], ["Si", 0.0, 0.0, 0.4005], ["Si", 0.1667, 0.3333, 0.4005], ["Si", 0.3333, 0.6667, 0.4005], ["Si", 0.3333, 0.1667, 0.4005], ["Si", 0.5, 0.5, 0.4005], ["Si", 0.6667, 0.8333, 0.4005], ["Si", 0.5, 1.0, 0.4005], ["Si", 0.6667, 0.3333, 0.4005], ["Si", 0.8333, 0.6667, 0.4005], ["Si", 0.8333, 0.1667, 0.4005], ["C", 0.1667, 0.6667, 0.3859], ["C", 0.3333, 0.0, 0.3859], ["C", 0.1667, 0.1667, 0.3859], ["C", 0.3333, 0.5, 0.3859], ["C", 0.5, 0.8333, 0.3859], ["C", 0.5, 0.3333, 0.3859], ["C", 0.6667, 0.6667, 0.3859], ["C", 0.8333, 0.0, 0.3859], ["C", 0.6667, 0.1667, 0.3859], ["C", 0.8333, 0.5, 0.3859], ["C", 0.0, 0.8333, 0.3859], ["C", 0.0, 0.3333, 0.3859], ["H", 0.1667, 0.6667, 0.3612], ["H", 0.3333, 0.0, 0.3612], ["H", 0.1667, 0.1667, 0.3612], ["H", 0.3333, 0.5, 0.3612], ["H", 0.5, 0.8333, 0.3612], ["H", 0.5, 0.3333, 0.3612], ["H", 0.6667, 0.6667, 0.3612], ["H", 0.8333, 0.0, 0.3612], ["H", 0.6667, 0.1667, 0.3612], ["H", 0.8333, 0.5, 0.3612], ["H", 0.0, 0.8333, 0.3612], ["H", 0.0, 0.3333, 0.3612], ["Si", 0.0039, 0.4987, 0.0007], ["Si", 0.166, 0.828, 0.0006], ["Si", 0.003, 0.9955, 0.9991], ["Si", 0.167, 0.3307, 0.0005], ["Si", 0.336, 0.6679, 0.0], ["Si", 0.3355, 0.1666, 0.0005], ["Si", 0.5025, 0.4963, 0.9995], ["Si", 0.6642, 0.8295, 0.9987], ["Si", 0.5028, 0.9982, 0.9998], ["Si", 0.6663, 0.3309, 0.0011], ["Si", 0.8374, 0.6669, 0.9993], ["Si", 0.8327, 0.168, 0.0003], ["C", 0.1697, 0.6651, 0.0153], ["C", 0.3346, 0.9977, 0.0133], ["C", 0.1671, 0.1641, 0.0142], ["C", 0.3357, 0.4999, 0.0133], ["C", 0.5014, 0.8326, 0.0146], ["C", 0.5014, 0.3322, 0.0155], ["C", 0.6682, 0.6654, 0.0132], ["C", 0.8341, 0.9983, 0.0121], ["C", 0.6657, 0.1647, 0.0153], ["C", 0.8348, 0.4983, 0.0137], ["C", 0.0018, 0.8314, 0.0153], ["C", 0.0009, 0.3311, 0.0148], ["Si", 0.1673, 0.6664, 0.0585], ["Si", 0.3336, 0.9995, 0.0578], ["Si", 0.1664, 0.1658, 0.058], ["Si", 0.3339, 0.5002, 0.0577], ["Si", 0.5001, 0.8332, 0.0582], ["Si", 0.5003, 0.3333, 0.0585], ["Si", 0.667, 0.6665, 0.0576], ["Si", 0.8334, 0.9994, 0.0573], ["Si", 0.666, 0.1661, 0.0585], ["Si", 0.8335, 0.4999, 0.0579], ["Si", 0.0003, 0.833, 0.0583], ["Si", 1.0, 0.3328, 0.0583], ["C", 0.1667, 0.5, 0.0726], ["C", 0.3333, 0.8333, 0.0726], ["C", 0.1667, 1.0, 0.0726], ["C", 0.3333, 0.3333, 0.0726], ["C", 0.5, 0.6667, 0.0726], ["C", 0.5, 0.1667, 0.0726], ["C", 0.6667, 0.5, 0.0726], ["C", 0.8333, 0.8333, 0.0726], ["C", 0.6667, 1.0, 0.0726], ["C", 0.8333, 0.3333, 0.0726], ["C", 0.0, 0.6667, 0.0726], ["C", 0.0, 0.1667, 0.0726], ["Si", 0.1667, 0.5, 0.1164], ["Si", 0.3333, 0.8333, 0.1164], ["Si", 0.1667, 1.0, 0.1164], ["Si", 0.3333, 0.3333, 0.1164], ["Si", 0.5, 0.6667, 0.1164], ["Si", 0.5, 0.1667, 0.1164], ["Si", 0.6667, 0.5, 0.1164], ["Si", 0.8333, 0.8333, 0.1164], ["Si", 0.6667, 1.0, 0.1164], ["Si", 0.8333, 0.3333, 0.1164], ["Si", 0.0, 0.6667, 0.1164], ["Si", 0.0, 0.1667, 0.1164], ["C", 0.1667, 0.6667, 0.1309], ["C", 0.3333, 0.0, 0.1309], ["C", 0.1667, 0.1667, 0.1309], ["C", 0.3333, 0.5, 0.1309], ["C", 0.5, 0.8333, 0.1309], ["C", 0.5, 0.3333, 0.1309], ["C", 0.6667, 0.6667, 0.1309], ["C", 0.8333, 0.0, 0.1309], ["C", 0.6667, 0.1667, 0.1309], ["C", 0.8333, 0.5, 0.1309], ["C", 0.0, 0.8333, 0.1309], ["C", 0.0, 0.3333, 0.1309], ["Si", 0.1667, 0.6667, 0.1746], ["Si", 0.3333, 0.0, 0.1746], ["Si", 0.1667, 0.1667, 0.1746], ["Si", 0.3333, 0.5, 0.1746], ["Si", 0.5, 0.8333, 0.1746], ["Si", 0.5, 0.3333, 0.1746], ["Si", 0.6667, 0.6667, 0.1746], ["Si", 0.8333, 0.0, 0.1746], ["Si", 0.6667, 0.1667, 0.1746], ["Si", 0.8333, 0.5, 0.1746], ["Si", 0.0, 0.8333, 0.1746], ["Si", 0.0, 0.3333, 0.1746], ["C", 1.0, 0.5, 0.189], ["C", 0.1667, 0.8333, 0.189], ["C", 0.0, 0.0, 0.189], ["C", 0.1667, 0.3333, 0.189], ["C", 0.3333, 0.6667, 0.189], ["C", 0.3333, 0.1667, 0.189], ["C", 0.5, 0.5, 0.189], ["C", 0.6667, 0.8333, 0.189], ["C", 0.5, 1.0, 0.189], ["C", 0.6667, 0.3333, 0.189], ["C", 0.8333, 0.6667, 0.189], ["C", 0.8333, 0.1667, 0.189], ["Si", 1.0, 0.5, 0.2327], ["Si", 0.1667, 0.8333, 0.2327], ["Si", 0.0, 0.0, 0.2327], ["Si", 0.1667, 0.3333, 0.2327], ["Si", 0.3333, 0.6667, 0.2327], ["Si", 0.3333, 0.1667, 0.2327], ["Si", 0.5, 0.5, 0.2327], ["Si", 0.6667, 0.8333, 0.2327], ["Si", 0.5, 1.0, 0.2327], ["Si", 0.6667, 0.3333, 0.2327], ["Si", 0.8333, 0.6667, 0.2327], ["Si", 0.8333, 0.1667, 0.2327], ["C", 0.1667, 0.6667, 0.2473], ["C", 0.3333, 0.0, 0.2473], ["C", 0.1667, 0.1667, 0.2473], ["C", 0.3333, 0.5, 0.2473], ["C", 0.5, 0.8333, 0.2473], ["C", 0.5, 0.3333, 0.2473], ["C", 0.6667, 0.6667, 0.2473], ["C", 0.8333, 0.0, 0.2473], ["C", 0.6667, 0.1667, 0.2473], ["C", 0.8333, 0.5, 0.2473], ["C", 0.0, 0.8333, 0.2473], ["C", 0.0, 0.3333, 0.2473], ["H", 0.1667, 0.6667, 0.272], ["H", 0.3333, 0.0, 0.272], ["H", 0.1667, 0.1667, 0.272], ["H", 0.3333, 0.5, 0.272], ["H", 0.5, 0.8333, 0.272], ["H", 0.5, 0.3333, 0.272], ["H", 0.6667, 0.6667, 0.272], ["H", 0.8333, 0.0, 0.272], ["H", 0.6667, 0.1667, 0.272], ["H", 0.8333, 0.5, 0.272], ["H", 0.0, 0.8333, 0.272], ["H", 0.0, 0.3333, 0.272], ["O", 0.4589, 0.2591, 0.7963], ["O", 0.0321, 0.6658, 0.9133], ["Ta", 0.6476, 0.682, 0.7969], ["Ti", 0.0181, 0.3414, 0.7023], ["O", 0.0324, 0.2416, 0.8592], ["Ta", 0.0101, 0.8276, 0.935], ["O", 0.7457, 0.1422, 0.8459], ["O", 0.176, 0.9596, 0.9107], ["O", 0.3502, 0.7035, 0.7732], ["O", 0.0867, 0.816, 0.8578], ["O", 0.6764, 0.5077, 0.7185], ["O", 0.4911, 0.9985, 0.6708], ["O", 0.6944, 0.6915, 0.842], ["O", 0.6683, 0.3511, 0.672], ["Ti", 0.6526, 0.663, 0.7002], ["O", 0.0246, 0.5052, 0.9634], ["O", 0.6713, 0.828, 0.6705], ["O", 0.5145, 0.5026, 0.6718], ["O", 0.0264, 0.624, 0.7831], ["O", 0.7966, 0.8296, 0.7195], ["O", 0.8012, 0.2939, 0.9009], ["Ta", 0.6736, 0.1772, 0.9343], ["O", 0.5097, 0.1765, 0.9155], ["Ta", 0.8913, 0.7946, 0.8574], ["Ta", 0.5049, 0.8244, 0.9309], ["O", 0.3201, 0.3163, 0.9096], ["O", 0.6232, 0.3196, 0.8511], ["O", 0.474, 0.4554, 0.8554], ["Ta", 0.4552, 0.6197, 0.8569], ["O", 0.5785, 0.0028, 0.794], ["Ti", 0.1511, 0.32, 0.922], ["O", 0.3491, 0.1822, 0.963], ["O", 0.3756, 0.3362, 0.732], ["O", 0.5199, 0.9975, 0.961], ["O", 0.8217, 0.6543, 0.6718], ["Ti", 0.8429, 0.5112, 0.7014], ["Ti", 0.3395, 0.5692, 0.7477], ["O", 0.9407, 0.1632, 0.7993], ["O", 0.6359, 0.8185, 0.9607], ["O", 0.9763, 0.9179, 0.8211], ["Ti", 0.1854, 0.697, 0.6945], ["O", 0.2988, 0.841, 0.7245], ["Ta", 0.4707, 0.3244, 0.9332], ["Ta", 0.3236, 0.298, 0.7729], ["O", 0.1628, 0.8199, 0.6696], ["O", 0.4991, 0.6485, 0.7233], ["Ti", 0.1283, 0.7837, 0.7567], ["O", 0.5008, 0.7027, 0.898], ["Ta", 0.8753, 0.5055, 0.808], ["O", 0.3318, 0.817, 0.9114], ["O", 0.6543, 0.0055, 0.9105], ["O", 0.5048, 0.4779, 0.9618], ["Ti", 0.1509, 0.6289, 0.9345], ["Ti", 0.7489, 0.4247, 0.8806], ["Ta", 0.1103, 0.3428, 0.8207], ["O", 0.8603, 0.5762, 0.8511], ["Ti", 0.4987, 0.3161, 0.6992], ["O", 0.1533, 0.1254, 0.7703], ["Ta", 0.2623, 0.9029, 0.8776], ["O", 0.1702, 0.4919, 0.9117], ["O", 0.1549, 0.8071, 0.9628], ["O", 0.8662, 0.3699, 0.7174], ["O", 0.3614, 0.1973, 0.6714], ["O", 0.3426, 0.0899, 0.8589], ["O", 0.2729, 0.8923, 0.7864], ["O", 0.014, 0.8587, 0.7612], ["O", 0.1402, 0.3376, 0.6718], ["O", 0.9712, 0.1665, 0.9156], ["Ta", 0.4262, 0.2677, 0.8385], ["O", 0.6518, 0.3153, 0.9626], ["O", 0.6468, 0.4599, 0.9072], ["O", 0.3556, 0.8407, 0.8467], ["O", 0.7578, 0.588, 0.7944], ["O", 0.9656, 0.1678, 0.7228], ["O", 0.3437, 0.6881, 0.9612], ["O", 0.265, 0.5144, 0.8451], ["O", 0.1669, 0.3279, 0.9629], ["O", 0.0056, 0.5112, 0.6711], ["O", 0.5094, 0.1754, 0.7213], ["O", 0.2538, 0.2698, 0.8241], ["Ti", 0.9699, 0.9776, 0.7833], ["Ti", 0.4924, 0.0012, 0.7117], ["O", 0.8139, 0.1826, 0.9631], ["O", 0.9704, 0.0, 0.6714], ["O", 0.8407, 0.9492, 0.8671], ["Ti", 0.755, 0.1492, 0.8045], ["Ta", 0.8283, 0.0021, 0.6999], ["Ta", 0.8551, 0.1186, 0.8791], ["O", 0.7595, 0.8616, 0.7793], ["O", 0.0187, 0.6609, 0.7211], ["O", 0.9995, 0.4336, 0.8251], ["O", 0.5137, 0.7358, 0.821], ["Ti", 0.3995, 0.8489, 0.8037], ["O", 0.2091, 0.3992, 0.7789], ["O", 0.8557, 0.6817, 0.962], ["O", 0.4793, 0.5302, 0.7785], ["O", 0.7632, 0.3185, 0.7917], ["O", 0.3158, 0.6751, 0.6706], ["O", 0.1752, 0.5111, 0.7222], ["O", 0.6543, 0.9954, 0.7193], ["O", 0.8385, 0.1637, 0.671], ["O", 0.8792, 0.7855, 0.9007], ["O", 0.0122, 0.9765, 0.9616]]}, "definitions": "The barrier for holes is the channel's valence edge less the insulator's, and that for electrons is the insulator's conduction edge less the channel's. By our own rule, the glass's valence edge passes over one filled level for every 20 anions, which in oxides usually puts it 0.2 to 0.7 eV under the highest, and with nitrogen can put it further. Its conduction edge passes over up to as many empty levels that are spread over fewer than ten atoms.", "run_times": ["r²SCAN and HSE06 on the channel's crystal (8 atoms): 8 s on 16 vCPUs (Intel Xeon).", "melt, quench and vibrations of the glass with PET-MAD, 6 runs (104 atoms): 1,567 to 2,513 s each on 4 vCPUs (AMD EPYC).", "r²SCAN relaxation of the glass in the DFT code, 6 runs (104 atoms): 155 to 322 s each on 16 vCPUs (AMD EPYC, Intel Xeon).", "levels of the glass in the DFT code, once with HSE06 and twice with dielectric-dependent PBE0, 6 runs (104 atoms): 269 to 443 s each on 16 vCPUs (AMD EPYC, Intel Xeon).", "melt and quench of the insulator on the channel with PET-MAD, 10 runs (271 atoms): 1,381 to 6,287 s each on 16 vCPUs (AMD EPYC).", "r²SCAN relaxation of the stack in the DFT code, 10 runs (367 atoms): 197 to 466 s each on 16 vCPUs (AMD EPYC, Intel Xeon)."]}